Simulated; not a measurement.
{"step": "MoO(NH3)Cl3* → MoOCl3* + NH3*", "face": "β-Mo₂N(001)", "about": "Part of a network of reactions for the thermal atomic layer deposition of Mo2N on itself. The slab was cut from the crystal at rev-vdW-DF2's lattice (a = 4.244, c = 7.987 Å), and is 10.3 Å thick, with its lowest 67% of atoms held and Mo and N outermost. In rev-vdW-DF2 it had the lowest surface energy of 12 endings with the film's own formula, of 8 low-index faces that aren't polar, each in its smallest cell. In rev-vdW-DF2's tests of this slab with Cl, CO and an adatom, a finer k-mesh than the energies' moved an energy of adsorption by up to 0.03 eV (1.3%), a wider cell (where the site was the same) by 0.01 eV (0.4%), and more held layers by 0.01 eV (0.6%), where the percentages are of those energies' mean size. In rev-vdW-DF2 3.5% of the bulk crystal's phonon modes are imaginary, down to 125i cm⁻¹, so it may distort, though this slab didn't. By that functional's static energies this ending would take up more N wherever the film is stable, so a lone fragment here binds to a face that would probably be partly covered. Vibrations are taken on a rigid slab, so by the reduced mass the stretch of a bond to one of its N, other than H's, can be a quarter or more too low. The film is taken to be this form of the crystal, though it may grow in another, or be amorphous.", "method": "Plane-wave PAW DFT in our DFT code. rev-vdW-DF2 made the structures and vibrations, from starts that learned potentials proposed, and r²SCAN+rVV10, optB88-vdW and RPBE are single points on those structures. optB88-vdW is close kin to rev-vdW-DF2, so their agreement shows little, and RPBE has no dispersion, so it binds large fragments too weakly. A star marks what is adsorbed. Each fragment is alone in its cell on a clean face, where a film that grows is crowded and rough. Energies are electronic, with no zero-point energy unless they say so. The slab is Mo72N36, with its lowest 72 atoms held, in a cell of 1.08 nm² by 32.5 Å, with a dipole correction. Its k-mesh is 2×2 shifted for structures and 3×3 shifted for energies, which are extrapolated from a Gaussian smearing of 0.2 eV. Each energy had a search for lower electronic states. rev-vdW-DF2's also tested for a magnet, and the other methods have spin only where it found one. Wavenumbers are with the slab held still, so by the reduced mass the stretch of a bond to one of its atoms is too low, by up to about half where that atom is much the lighter. Reactants and products are each at their lowest found, and apart, from runs that aren't among those timed here. For a metal complex that any cycle doses, a whole silane, H2, O2, O3 and N2O, that is only among the forms in which it lands from the gas. Atoms count as bonded within 1.22 times the sum of their covalent radii plus 0.1 Å, and hollows of different stacking aren't told apart.", "search": "The learned potential PET-MAD began 18 scans and 40 guesses with the bonds half made, and refined the lowest, which it also tried at 24 other places. Another learned potential climbed from 32 copies of the lowest tops. DFT tried 3 of the lowest paths, and a lower one may exist. Moves between sites and conformers are taken to be faster than the step. One calculator jumped between all these structures, which is the likely cause of any warning on its trajectory's energy.", "known_errors": ["Against 15 barriers of small molecules on Ru, Rh, Ir and NiAl, derived from measurements (three are those of functionals that match molecular beams, one of them RPBE), the mean absolute error was 0.41 eV (46% of the mean size) in rev-vdW-DF2, 0.50 (55%) in r²SCAN+rVV10, 0.35 (39%) in optB88-vdW and 0.16 (18%) in RPBE. On average rev-vdW-DF2 put the 7 from the gas 0.56 eV (77%) too low, the 5 splittings on the surface 0.29 eV (31%) too low and the 3 recombinations 0.28 eV (22%) too high. In rev-vdW-DF2, 29 differences between them of over 0.2 eV (0.87 on average) were 58% off, and 86% had the right sign. So rev-vdW-DF2 missed our pass mark (0.2 eV and 25%, with differences under 50% off and 85% right in sign). RPBE met it. Trends between faces are barely tested. No measured case had a halogen, a precursor or a large ligand, or was on Mo or a silicide.", "In all 26 whole reactions that were checked against tabulated enthalpies (of metal halides, carbonyls and RuO₄), all four methods put the way from the gaseous precursor to the film too far uphill, by a mean 1.6 to 1.9 eV a molecule (47% to 57% of the mean size). Their spread doesn't show this error, and how it's shared among the steps is unknown.", "A random 162 steps were searched again on PET-MAD alone, about three times as hard and from another seed. In rev-vdW-DF2 its top was over 0.1 eV lower (about 14% of a typical barrier) in 24, and that much higher in 11. Only 10 of the lower ones were converged saddles that lead to the products, and those were at most 0.5 eV lower.", "As a test of the program alone, VASP made r²SCAN+rVV10 single points on the same structures for 1099 steps of smaller fragments without spin. Its barriers differed from our DFT code's by a mean 0.004 eV (0.6% of their mean size), and by at most 0.03."], "outcome": "On the lowest proposed path DFT couldn't converge this step's saddle, so the barrier is only an estimate, which may be too high or too low. The top is no stationary point: DFT relaxed it with its reacting coordinates held where PET-MAD's path was highest, and with springs on any other bond within the adsorbate that was about to part. ", "reaction_energy_eV": {"rev-vdW-DF2": -0.12, "r²SCAN+rVV10": -0.06, "optB88-vdW": -0.12, "RPBE": -0.03, "range": "0.09 eV, of values near zero (0.06 eV without RPBE)", "signs": "too near zero to tell"}, "in_rev-vdW-DF2": {"apart": {"MoO(NH3)Cl3*": "Mo to 4 Mo; Cl to 1 Mo (×3); O to 1 Mo", "MoOCl3*": "Mo to 4 Mo; Cl to 1 Mo (×3); O to 1 Mo", "NH3*": "N to 1 Mo"}, "at_the_top": {"bonds_to_the_slab_Å": {"Mo1–Mo(s)": [2.79, 2.85, 2.85, 2.98], "Cl2–Mo(s)": [2.47], "Cl3–Mo(s)": [2.46], "Cl4–Mo(s)": [2.48], "O9–Mo(s)": [2.0]}, "own_bonds_Å": {"Mo1–Cl2": 2.43, "Mo1–Cl3": 2.43, "Mo1–Cl4": 2.49, "N5–H6": 1.02, "N5–H7": 1.02, "N5–H8": 1.02, "Mo1–O9": 1.83}, "bader_charge_e": -1.36, "bader_charges_e": {"Mo1": 1.25, "Cl2": -0.55, "Cl3": -0.54, "Cl4": -0.58, "N5": -1.03, "H6": 0.33, "H7": 0.36, "H8": 0.33, "O9": -0.93}, "work_function_eV": {"clean": 4.15, "with_it": 4.75}, "d_band_centre_of_the_bonded_atoms_when_clean_eV": -0.3, "largest_move_of_a_slab_atom_Å": 0.13, "wavenumbers_cm-1": "42i 40 76 91 97 106 111 146 153 160 180 184 209 213 261 279 285 292 301 428 681 974 1602 1615 3348 3472 3490", "structure_Å": "Mo1 0.00 0.00 1.75; Cl2 1.75 -1.62 2.23; Cl3 -1.59 1.78 2.22; Cl4 1.74 1.71 2.24; N5 -3.05 -0.68 4.17; H6 -3.56 0.12 3.77; H7 -2.68 -1.21 3.38; H8 -3.74 -1.26 4.65; O9 -1.29 -1.30 1.76; Mo(s) -1.38 -1.38 -0.24; Mo(s) 1.58 1.56 -0.23; Mo(s) -1.35 1.56 -0.22; Mo(s) 1.55 -1.36 -0.21"}}, "doubts": ["Some of these results are doubtful; see the notes after them."], "notes_on_the_results": {"doubts": ["NH3* had the program's warning on its electronic state: density in vacuum.", "The minimum just after the top lies 0.31 eV below the products apart, so the way back from there is that much higher."]}, "run_times": ["a search for a fragment's poses with the learned potential PET-MAD (117 atoms): 1,193 s on 16 vCPUs (Intel Xeon).", "a search for a step's saddles with the learned potential PET-MAD (117 atoms): 3,398 s on 16 vCPUs (Intel Xeon).", "rev-vdW-DF2 search for a saddle and its ends in our DFT code, with the learned potential PET-MAD choosing the steps (117 atoms): 4,286 s on 16 vCPUs (Intel Xeon).", "rev-vdW-DF2 relaxation of a slab in our DFT code (108 atoms): 56 s on 16 vCPUs (AMD EPYC).", "rev-vdW-DF2 single point on a slab in our DFT code, with a search for lower electronic states, 3 runs (108 to 117 atoms): 53 to 2,242 s each on 16 vCPUs (Intel Xeon).", "r²SCAN+rVV10 single point on a slab in our DFT code, with a search for lower electronic states, 2 runs (108 to 117 atoms): 266 to 843 s each on 16 vCPUs (AMD EPYC, Intel Xeon).", "optB88-vdW single point on a slab in our DFT code, with a search for lower electronic states, 2 runs (108 to 117 atoms): 157 to 168 s each on 16 vCPUs (Intel Xeon).", "RPBE single point on a slab in our DFT code, with a search for lower electronic states, 2 runs (108 to 117 atoms): 153 to 339 s each on 16 vCPUs (Intel Xeon).", "searches for saddles and their ends with a learned potential, and not DFT (117 atoms): 42 s on one shared H100.", "rev-vdW-DF2 force constants of an adsorbate by finite differences in our DFT code, 2 runs (117 atoms): 675 to 1,381 s each on 16 vCPUs (AMD EPYC, Intel Xeon)."]}